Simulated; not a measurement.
{"material": "amorphous SiO₂/largely crystalline HfO₂ with an oxide layer of 75% Al and 25% Po", "family": "dipole layers between amorphous silica and largely crystalline hafnia", "design": {"dopant": "Po", "codopant": "Al", "share": 75}, "added_cations_1e14_per_cm2": {"Al": 5.44, "Po": 1.81}, "method": "Learned potentials made this structure. NEP89 quenched the two films, and PET-MAD relaxed them, and then, with every mass set to 25 u, melted the middle of the stack at 5000 K, held it at 3200 K for 4.5 ps, cooled it to 1400 K in 9 ps and then to 100 K, and relaxed it. r²SCAN at 500 eV (PAW, Γ point, dipole correction) then relaxed it for up to 12 steps, towards 0.12 eV/Å. Atoms tagged 0 stayed where the potentials put them, and those tagged 2 moved as one body. The undoped stacks' and crystalline oxides' values were calculated beforehand in the DFT code, with the same PAW files. A threshold shift is the vacuum step of a blank, which is the same stack with a layer of HfO₂, less this stack's.", "check_against_measurements": "This method missed its check: for six elements, differences between mean shifts were 0.32 V off, where 0.25 was allowed and predicting no change gives 0.44. That supports a large change's direction, and not its size. The other quantities are unchecked. Measured with Al alone, in other stacks: +40 mV for each 10¹⁴/cm² (Suarez-Segovia et al., IEEE Electron Device Letters), and +0.12 V for 0.56 nm of its oxide (Zheng et al., IEEE Transactions on Electron Devices, 2022). No measured shift was compared for Po.", "limits": "There is no silicon channel, gate metal or fixed charge, and the layer was put at the interface by hand. The potentials have no explicit long-range electrostatics. PET-MAD's energies favour large dipoles more than r²SCAN's do, so it probably exaggerates differences between layers. The slab's free faces can set its gap. The melt's height is fixed by an assumed volume for each oxide, which the added thickness mostly repeats.", "note": "This is one small glass. Its step scatters from glass to glass by 0.6 to 1.2 V, depending on the layer, so only the mean of many is a prediction. A state's shares are as the DFT code divides it among the atoms, and another division would give other shares.", "zero_of_the_shifts": "The blank only adds HfO₂ to HfO₂, which should shift nothing, yet its vacuum step lies 0.26 ± 0.05 V from that of the stack with no layer, for an unknown cause. So the zero of these shifts is unsure by about that much, and those from the blank were mostly more negative than the measured ones.", "threshold_shift_of_all_cells_V": {"mean": -0.368, "standard_error": 0.079, "cells": 126, "mean_from_the_stack_with_no_layer": -0.106}, "r2SCAN": {"vacuum_step_hafnia_less_silica_eV": -0.222, "slab_gap_eV": 2.6, "highest_filled_state_shares": {"Si": 0.0, "O": 0.95, "Hf": 0.05, "Po": 0.0, "Al": 0.0}, "lowest_empty_state_shares": {"Si": 0.04, "O": 0.46, "Hf": 0.0, "Po": 0.49, "Al": 0.01}, "threshold_shift_V": -1.799, "largest_force_left_eV_per_angstrom": 0.303, "dopants": {"Al": {"effective_coordination_number": 4.49, "oxygen_bond_angstrom": 1.816, "share_of_its_oxygens_on_Si": 0.36, "share_of_its_oxygens_on_Hf": 0.64}, "Po": {"effective_coordination_number": 3.24, "oxygen_bond_angstrom": 2.027, "share_of_its_oxygens_on_Si": 0.5, "share_of_its_oxygens_on_Hf": 0.33}}, "Si_O_Si_bridges": 40, "oxygens_on_one_Si": 15, "O_O_bonds": 0}, "structure_from_the_learned_potentials": {"cell_angstrom": [10.5, 10.5, 29.0], "elements": "Si O O Si O O Si O O O O O O O O O O O Si Si O Si O O O O Si Si O O Si O O Si Si O Si O Si Si O O O O Si Si O O O O O O O Si Si O O O Si Si Si O O Si O O O Si O O O Si O Hf Hf O Hf O O O Hf O O Hf O O O O O O Hf Hf Hf O O O O Hf O Hf Hf O O Hf Hf O O Hf O Hf Hf O Hf O Hf O Hf O O O O O Hf O O Hf O O O Hf O O O O O O O O O O O Hf O Hf O Po Al O O O O O Al O Po O O O Al O O O Al Al Al", "tags": "110110010111001001101111011001000100010100000111100100100011011010001010111222122112212221121211222211121221122221121111221122121121211221221112111111111111111111111", "positions_angstrom": [[5.018, 9.465, 11.21], [3.021, 6.592, 9.969], [6.627, 9.704, 5.532], [0.382, 9.99, 12.118], [8.965, 6.476, 11.788], [6.718, 4.893, 7.726], [4.509, 2.993, 8.44], [5.855, 2.961, 9.346], [7.6, 8.615, 7.824], [0.552, 0.96, 12.643], [6.436, 6.022, 12.183], [5.629, 10.396, 17.325], [5.556, 5.339, 5.389], [1.045, 4.351, 6.05], [3.96, 9.761, 9.992], [8.348, 3.036, 8.39], [1.243, 9.675, 5.663], [7.625, 4.618, 10.317], [1.55, 6.306, 10.68], [0.204, 8.68, 6.44], [6.742, 2.795, 14.11], [7.711, 1.504, 14.073], [6.442, 9.486, 10.355], [0.479, 7.316, 10.016], [4.457, 6.346, 7.509], [8.648, 1.709, 12.72], [4.941, 6.509, 12.566], [7.862, 9.688, 6.609], [9.864, 2.401, 6.353], [1.021, 4.835, 10.318], [4.021, 10.445, 8.549], [7.293, 3.114, 5.941], [2.915, 6.08, 5.416], [1.027, 3.274, 10.002], [3.371, 5.82, 8.572], [4.822, 3.277, 6.86], [7.117, 3.914, 8.97], [0.81, 9.832, 10.592], [1.555, 5.878, 6.306], [7.615, 6.061, 11.081], [3.652, 4.265, 8.989], [3.831, 10.454, 5.429], [1.917, 5.953, 7.887], [3.85, 1.557, 8.638], [6.113, 4.17, 6.388], [10.083, 2.266, 12.255], [7.227, 7.07, 9.865], [6.78, 0.178, 14.106], [8.662, 1.278, 15.409], [1.891, 1.73, 6.282], [5.171, 9.845, 7.567], [2.361, 2.66, 10.757], [8.015, 0.734, 7.098], [0.844, 2.901, 6.786], [2.349, 9.504, 15.444], [9.223, 9.119, 5.931], [2.683, 10.059, 7.714], [0.941, 3.118, 8.4], [0.01, 8.769, 9.598], [7.495, 8.602, 9.474], [2.395, 0.167, 6.227], [3.942, 5.289, 11.968], [1.162, 0.042, 15.142], [8.362, 2.306, 6.919], [4.804, 0.164, 12.281], [4.749, 7.971, 5.51], [0.517, 7.113, 6.048], [4.431, 6.442, 5.895], [8.973, 9.088, 9.975], [0.293, 8.938, 8.047], [10.256, 2.478, 10.652], [5.069, 9.499, 5.968], [1.236, 8.312, 18.765], [3.9, 0.92, 16.866], [9.69, 8.496, 18.299], [3.808, 9.153, 21.791], [4.925, 7.405, 22.08], [6.29, 0.402, 23.553], [1.806, 1.741, 17.373], [3.806, 5.658, 21.792], [4.923, 0.404, 22.078], [1.353, 6.497, 12.278], [7.678, 8.99, 17.965], [7.589, 9.147, 23.181], [3.808, 2.156, 21.79], [9.94, 7.334, 16.842], [9.058, 5.651, 21.792], [6.334, 2.148, 21.594], [8.733, 0.398, 23.603], [0.072, 3.658, 12.887], [8.713, 5.984, 15.972], [2.34, 9.152, 23.185], [3.89, 4.31, 18.365], [3.484, 3.906, 23.604], [6.418, 6.855, 19.181], [5.064, 0.42, 20.034], [8.733, 3.896, 23.602], [4.923, 3.906, 22.078], [8.738, 7.4, 23.609], [7.585, 2.147, 23.179], [7.788, 0.473, 17.326], [0.365, 3.32, 15.553], [5.16, 4.61, 16.36], [2.337, 2.154, 23.18], [2.631, 7.511, 17.37], [1.041, 3.904, 23.554], [9.06, 9.147, 21.791], [2.457, 9.334, 19.972], [9.444, 2.318, 17.839], [10.177, 7.399, 22.083], [10.173, 3.899, 22.079], [1.088, 9.142, 21.601], [7.588, 5.648, 23.181], [3.876, 8.158, 19.181], [5.712, 8.462, 18.242], [3.489, 7.406, 23.611], [1.239, 2.224, 19.388], [7.691, 3.54, 19.488], [2.47, 0.662, 19.692], [8.62, 5.327, 17.981], [6.336, 9.146, 21.597], [6.296, 7.4, 23.554], [7.916, 5.769, 19.789], [2.063, 7.923, 15.47], [6.291, 3.902, 23.552], [2.337, 5.654, 23.184], [10.208, 0.768, 20.007], [1.084, 2.148, 21.596], [5.111, 3.972, 19.938], [0.158, 1.392, 16.276], [6.336, 5.649, 21.596], [4.691, 7.464, 16.835], [1.086, 5.648, 21.598], [10.195, 3.513, 20.033], [9.283, 7.282, 19.924], [3.484, 0.405, 23.603], [9.057, 2.147, 21.788], [4.362, 2.401, 18.062], [1.046, 7.399, 23.559], [1.042, 0.404, 23.554], [4.777, 1.789, 15.3], [5.939, 2.082, 19.438], [2.67, 5.606, 17.413], [10.174, 0.398, 22.079], [10.028, 6.028, 14.331], [1.236, 4.558, 14.3], [8.184, 3.594, 17.647], [7.676, 0.971, 19.268], [2.807, 9.694, 17.064], [2.783, 3.108, 13.593], [10.366, 8.769, 12.924], [6.786, 2.376, 17.286], [10.225, 6.975, 12.84], [3.734, 10.025, 14.78], [3.908, 3.247, 11.988], [4.686, 6.504, 14.13], [7.054, 6.844, 15.674], [7.88, 4.137, 15.964], [5.402, 6.272, 15.694], [2.406, 3.776, 19.435], [9.766, 10.311, 17.316], [4.73, 7.992, 11.876], [5.053, 0.428, 14.04], [8.989, 2.148, 19.759], [6.177, 3.242, 15.746]]}, "structure_after_r2SCAN": {"cell_angstrom": [10.5, 10.5, 29.0], "elements": "Si O O Si O O Si O O O O O O O O O O O Si Si O Si O O O O Si Si O O Si O O Si Si O Si O Si Si O O O O Si Si O O O O O O O Si Si O O O Si Si Si O O Si O O O Si O O O Si O Hf Hf O Hf O O O Hf O O Hf O O O O O O Hf Hf Hf O O O O Hf O Hf Hf O O Hf Hf O O Hf O Hf Hf O Hf O Hf O Hf O O O O O Hf O O Hf O O O Hf O O O O O O O O O O O Hf O Hf O Po Al O O O O O Al O Po O O O Al O O O Al Al Al", "tags": "110110010111001001101111011001000100010100000111100100100011011010001010111222122112212221121211222211121221122221121111221122121121211221221112111111111111111111111", "positions_angstrom": [[5.051, 9.424, 11.19], [3.049, 6.605, 9.956], [6.627, 9.704, 5.532], [0.482, 9.902, 12.156], [9.054, 6.394, 11.79], [6.718, 4.893, 7.726], [4.509, 2.993, 8.44], [5.854, 2.962, 9.342], [7.6, 8.615, 7.824], [0.742, 0.875, 12.644], [6.513, 6.048, 12.189], [5.928, 10.27, 17.155], [5.556, 5.339, 5.389], [1.045, 4.351, 6.05], [3.981, 9.737, 9.981], [8.348, 3.036, 8.39], [1.243, 9.675, 5.663], [7.624, 4.592, 10.326], [1.58, 6.298, 10.654], [0.204, 8.68, 6.44], [6.956, 2.643, 13.988], [7.916, 1.344, 13.944], [6.461, 9.432, 10.329], [0.472, 7.247, 9.951], [4.457, 6.346, 7.509], [8.822, 1.546, 12.577], [5.007, 6.481, 12.584], [7.862, 9.688, 6.609], [9.864, 2.401, 6.353], [1.093, 4.804, 10.33], [4.021, 10.445, 8.549], [7.293, 3.114, 5.941], [2.915, 6.08, 5.416], [1.142, 3.248, 9.998], [3.371, 5.82, 8.572], [4.822, 3.277, 6.86], [7.117, 3.914, 8.97], [0.86, 9.735, 10.617], [1.555, 5.878, 6.306], [7.685, 6.035, 11.09], [3.652, 4.265, 8.989], [3.831, 10.454, 5.429], [1.917, 5.953, 7.887], [3.85, 1.557, 8.638], [6.113, 4.17, 6.388], [10.261, 2.165, 12.219], [7.325, 7.036, 9.857], [6.976, 0.028, 13.96], [8.919, 1.101, 15.229], [1.891, 1.73, 6.282], [5.171, 9.845, 7.567], [2.498, 2.67, 10.749], [8.015, 0.734, 7.098], [0.844, 2.901, 6.786], [2.635, 9.293, 15.395], [9.223, 9.119, 5.931], [2.683, 10.059, 7.714], [0.941, 3.118, 8.4], [0.027, 8.725, 9.599], [7.536, 8.573, 9.47], [2.395, 0.167, 6.227], [4.065, 5.24, 11.924], [1.444, -0.189, 15.037], [8.362, 2.306, 6.919], [4.898, 0.162, 12.223], [4.749, 7.971, 5.51], [0.517, 7.113, 6.048], [4.431, 6.442, 5.895], [9.001, 9.08, 9.97], [0.293, 8.938, 8.047], [10.415, 2.385, 10.624], [5.069, 9.499, 5.968], [1.482, 8.133, 18.599], [4.172, 0.744, 16.741], [9.94, 8.321, 18.205], [4.119, 8.88, 21.644], [5.236, 7.132, 21.933], [6.602, 0.129, 23.405], [2.071, 1.506, 17.252], [4.118, 5.385, 21.645], [5.234, 0.13, 21.93], [1.444, 6.526, 12.238], [7.929, 8.843, 17.911], [7.9, 8.874, 23.034], [4.119, 1.883, 21.643], [10.086, 7.158, 16.751], [9.37, 5.378, 21.645], [6.646, 1.875, 21.447], [9.044, 0.124, 23.456], [0.236, 3.54, 12.883], [8.875, 5.815, 15.867], [2.651, 8.879, 23.038], [4.198, 4.104, 18.269], [3.795, 3.632, 23.457], [6.668, 6.829, 19.251], [5.482, 0.007, 19.799], [9.044, 3.623, 23.454], [5.234, 3.633, 21.931], [9.049, 7.126, 23.462], [7.896, 1.874, 23.031], [8.07, 0.283, 17.151], [0.665, 3.186, 15.54], [5.48, 4.498, 16.285], [2.649, 1.881, 23.033], [2.998, 7.31, 17.33], [1.353, 3.631, 23.407], [9.371, 8.874, 21.644], [2.676, 9.13, 19.843], [9.696, 2.099, 17.671], [10.488, 7.126, 21.936], [10.484, 3.626, 21.931], [1.4, 8.869, 21.454], [7.899, 5.375, 23.034], [4.07, 7.895, 19.169], [5.965, 8.52, 18.437], [3.8, 7.133, 23.464], [1.589, 1.994, 19.272], [8.002, 3.288, 19.384], [2.864, 0.47, 19.61], [8.713, 5.166, 17.867], [6.647, 8.872, 21.45], [6.607, 7.126, 23.407], [8.131, 5.596, 19.713], [2.364, 7.713, 15.431], [6.603, 3.629, 23.405], [2.648, 5.381, 23.037], [10.536, 0.488, 19.834], [1.396, 1.874, 21.449], [5.452, 3.738, 19.8], [0.428, 1.194, 16.152], [6.647, 5.376, 21.449], [5.072, 7.394, 16.907], [1.397, 5.375, 21.451], [10.523, 3.235, 19.878], [9.556, 7.04, 19.789], [3.795, 0.132, 23.455], [9.368, 1.874, 21.641], [4.644, 2.192, 17.965], [1.357, 7.126, 23.412], [1.353, 0.131, 23.406], [4.991, 1.681, 15.183], [6.254, 1.825, 19.291], [3.0, 5.407, 17.266], [10.485, 0.125, 21.932], [10.22, 5.879, 14.276], [1.404, 4.458, 14.279], [8.449, 3.402, 17.543], [7.993, 0.753, 19.106], [3.102, 9.511, 17.002], [2.984, 3.067, 13.556], [10.403, 8.699, 12.941], [7.051, 2.209, 17.164], [10.315, 6.901, 12.841], [4.007, 9.86, 14.73], [4.068, 3.216, 11.963], [4.778, 6.414, 14.152], [7.283, 6.693, 15.409], [8.176, 3.927, 15.828], [5.632, 6.209, 15.673], [2.72, 3.573, 19.328], [10.026, 10.104, 17.126], [4.754, 7.971, 11.898], [5.257, 0.324, 13.967], [9.312, 1.896, 19.606], [6.462, 3.119, 15.64]]}, "run_times": ["melt and quench of 2 cells with the learned potential PET-MAD, 64 runs (165 atoms): 3,810 to 7,407 s each on 4 vCPUs (AMD EPYC).", "r²SCAN relaxation, 127 runs (165 atoms): 298 to 1,766 s each on 16 vCPUs (AMD EPYC, Intel Xeon).", "HSE06 single point, 4 runs (165 atoms): 636 to 881 s each on 16 vCPUs (AMD EPYC, Intel Xeon)."]}